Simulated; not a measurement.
{"material": "amorphous Zr₅₃Si₄₇ oxide", "nominal_atomic_percent": {"O": 66.67, "Si": 15.67, "Zr": 17.67}, "how_its_cells_were_made": "The learned potential PET-MAD-S 1.6 cooled 6 melts of about 102 atoms (starting temperature 4000 to 4300 K) at 88 to 95 K/ps, with its pressure corrected to DFT's, to 45% of their starting temperature, and then to 300 K in a few ps. VASP, in r²SCAN+rVV10 without spin, then relaxed each glass's atoms and volume at 0 K. Springs kept the hot anions from pairing. So fast a quench leaves more disorder than a real glass has, and the composition may really crystallise or unmix.", "cell": "Number 1 of 6. One cell's values scatter about the glass's.", "atoms_in_the_cell": {"O": 68, "Si": 16, "Zr": 18}, "structure": {"method": "A learned potential's quench, last relaxed in r²SCAN+rVV10 by our DFT code.", "cubic_cell_side_angstrom": 11.058, "positions_angstrom": {"O": [[8.13, 8.41, 4.69], [8.07, 8.92, 10.4], [10.96, 7.75, 0.24], [10.99, 4.86, 0.43], [1.4, 6.26, 5.3], [4.43, 9.07, 5.15], [6.73, 2.61, 1.44], [5.29, 2.26, 10.28], [2.83, 1.75, 3.79], [5.46, 1.58, 3.71], [0.09, 4.36, 3.89], [2.11, 4.21, 9.94], [6.81, 2.09, 8.04], [0.32, 6.11, 9.27], [3.72, 4.9, 3.42], [7.16, 0.76, 5.3], [8.26, 2.76, 3.69], [4.57, 4.11, 0.99], [2.17, 8.08, 9.83], [7.09, 9.83, 2.69], [7.19, 0.19, 0.6], [3.02, 6.15, 1.24], [2.08, 8.34, 6.84], [3.27, 10.44, 8.68], [3.81, 6.62, 5.82], [0.19, 1.94, 0.76], [6.17, 3.25, 5.83], [2.13, 0.11, 0.12], [8.81, 5.98, 10.11], [8.64, 7.1, 7.05], [6.38, 4.68, 3.4], [10.53, 8.16, 5.66], [10.66, 10.56, 10.97], [2.38, 5.77, 7.73], [2.37, 10.96, 6.15], [8.47, 0.48, 9.14], [6.17, 10.81, 7.9], [5.21, 4.29, 8.13], [2.07, 3.74, 1.81], [10.84, 6.78, 2.75], [5.27, 10.26, 10.48], [10.85, 8.51, 8.71], [6.11, 6.68, 5.28], [4.6, 1.11, 6.12], [4.17, 7.84, 3.0], [2.19, 2.32, 7.92], [5.19, 8.38, 7.35], [4.81, 8.09, 0.48], [8.86, 9.71, 7.01], [10.67, 3.69, 9.07], [1.9, 8.91, 3.91], [7.95, 7.62, 1.9], [10.92, 2.01, 3.54], [0.65, 10.86, 2.28], [8.84, 4.69, 1.95], [10.84, 10.81, 4.87], [4.3, 1.52, 1.49], [9.19, 0.47, 2.73], [10.35, 4.84, 6.46], [2.44, 8.68, 1.29], [8.76, 5.04, 4.54], [0.62, 2.46, 5.98], [11.05, 0.05, 7.96], [9.35, 2.05, 6.77], [3.95, 10.51, 3.04], [7.78, 4.48, 7.62], [9.8, 9.16, 2.81], [3.55, 3.74, 6.05]], "Si": [[3.66, 7.59, 1.48], [10.65, 0.41, 3.42], [5.86, 1.69, 5.31], [5.25, 2.68, 0.78], [3.5, 9.12, 3.77], [0.58, 4.64, 10.0], [8.96, 8.36, 6.11], [7.94, 4.34, 3.29], [0.68, 0.42, 0.7], [3.35, 4.69, 1.87], [0.65, 7.65, 9.8], [4.01, 1.07, 2.99], [5.06, 7.69, 5.93], [6.49, 3.56, 7.52], [8.27, 8.74, 3.09], [2.31, 6.78, 6.48]], "Zr": [[3.27, 9.68, 10.49], [2.57, 1.99, 5.77], [7.39, 1.03, 2.51], [9.37, 6.33, 0.84], [0.13, 2.05, 7.88], [9.91, 3.21, 5.09], [10.62, 6.15, 4.74], [8.05, 0.52, 7.12], [6.65, 9.23, 0.65], [0.58, 8.53, 2.3], [9.31, 5.56, 8.11], [6.43, 0.72, 9.73], [4.32, 10.24, 7.12], [0.73, 9.83, 6.43], [0.18, 3.52, 2.04], [5.01, 4.98, 4.85], [3.22, 4.08, 8.21], [9.58, 9.88, 9.51]]}}, "density": {"method": "The volume that VASP's r²SCAN+rVV10 gave after the learned potential's quench.", "known_error": "It was 4% from the measured density (root mean square) in 45 oxide glasses and dense films.", "g_per_cm3": 3.9}, "thermal_conductivity": {"method": "Calculated by the harmonic theory of Allen and Feldman, in r²SCAN+rVV10 without spin, by our plane-wave PAW DFT code. That relaxed the cell's atoms again at its volume, to 0.003 eV/Å, and found its force constants by perturbation theory, at 500 eV and Γ. They were interpolated to 4×4×4 wavevectors, with the long-ranged forces of the Born charges. A mode's diffusivity sums its couplings to the others by the heat flux, and we gave that sum's delta function a Gaussian's standard deviation of 1.3 meV, which is four spacings of the lower half of the modes. The modes have Bose–Einstein statistics, and the structure is frozen at every temperature. Anharmonicity, the long free paths of sound waves, any electrons' heat and a film's interfaces are left out.", "known_error": "It usually reads low, and it failed its check on films. For about 55 bulk oxide glasses at room temperature, it gave a median 0.8 of the measured value, and 0.65 to 1.1 for eight in ten. About a quarter of those were measured as diffusivities, which we multiplied by our own heat capacities. For 19 oxide and nitride films the median was 0.8 too, but that range was 0.5 to 1.6, and it predicted the changes between one laboratory's films no better than assuming none. In–Zn and In–Ga–Zn oxides read 0.45 to 0.75, and no oxide of Hf or Zr could be checked. Other temperatures are nearly unchecked, and the cold values can be much lower still, as Si₃N₄'s was at 100 K.", "at_300_k_w_per_m_k": 0.76, "along_x_y_and_z_at_300_k_w_per_m_k": [0.695, 0.828, 0.756], "by_temperature_w_per_m_k": {"100 K": 0.394, "150 K": 0.536, "200 K": 0.635, "250 K": 0.707, "300 K": 0.76, "400 K": 0.83, "500 K": 0.873, "600 K": 0.901}}, "dielectric_response": {"method": "Perturbation theory in r²SCAN+rVV10 by our DFT code, on a shifted 2×2×2 mesh, with the ions' part from the harmonic modes at Γ. One soft mode can dominate that part in a cell.", "known_error": "These weren't themselves checked against measurements. In 356 oxide cells both constants were a median 2% above those of a method in VASP, whose static constant erred by about 25% against measured oxides. That one was 1.6 to 1.8 times too high for five of nine films with much La or Zr, and only 0.4 to 0.6 of the four highest measured constants, those of Nb₂O₅, SrTa₂O₆, LaLuO₃ and a bismuth borate.", "electronic_dielectric_constant": 3.38, "static_dielectric_constant": 11.4, "mean_born_charges_e": {"O": -2.11, "Si": 3.55, "Zr": 4.81}}, "run_times": ["r²SCAN+rVV10 relaxation, perturbation theory with a field and Allen–Feldman sums in our DFT code (102 atoms): 492 s on 16 vCPUs (AMD EPYC)."]}